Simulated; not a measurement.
{"formula": "TlCoVS3", "space_group": "P2_1/m", "property": "effective masses", "method": {"name": "r²SCAN without spin–orbit coupling or phonons, as the bare bands' conductivity masses, averaged over each edge's carriers at 300 K", "program": "The DFT code and BoltzTraP2 26.3.1"}, "notes": ["A carrier's mass is the harmonic mean over directions.", "The distance to the next band is the least at one k-point, among the states within 0.1 eV of the edge.", "The moments are held in their order, which a real crystal may have lost at 300 K. Another order, even of nearly the same energy, can halve or double a heavy mass.", "Values are capped at 50 mₑ. A heavier mass is only rough, and the interpolation's noise can make it far too light.", "The remaining notes are on the crystal's structure and ground state.", "r²SCAN's large moments can open a gap in a chalcogenide or pnictide of Fe, Co or Ni that is really a metal, as FeSe is, though a real gap may also be over twice as wide.", "r²SCAN can choose the wrong magnetic order, or give one to a crystal that really has none."], "caution": "Some of these results are doubtful; see the notes after them.", "structure": {"cell": {"a": 7.859, "b": 3.568, "c": 9.551, "beta": 112.79}, "sites": [["Tl", "2e", 0.0208, 0.25, 0.2314], ["Co", "2e", 0.4501, 0.25, 0.8825], ["V", "2e", 0.541, 0.25, 0.3409], ["S", "2e", 0.2464, 0.25, 0.6482], ["S", "2e", 0.3526, 0.25, 0.0769], ["S", "2e", 0.6538, 0.25, 0.6191]], "relaxed_in": "r²SCAN", "starting_structure": "a calculated one from the Alexandria database"}, "values": {"electron_mass_mₑ": 3.0, "electron_masses_by_direction_mₑ": {"along a": 1.8, "along b": 3.6, "normal to the ab plane": 7.3}, "electron_density_of_states_mass_mₑ": 3.7, "effective_density_of_conduction_states_at_300_K_per_cm3": 1.8e+20, "distance_to_the_next_conduction_band_of_its_spin_eV": 0.0, "hole_mass_mₑ": 2.9, "hole_masses_by_direction_mₑ": {"along b": 1.2, "along a": 5.7, "normal to the ab plane": "over 50"}, "hole_density_of_states_mass_mₑ": 4.7, "effective_density_of_valence_states_at_300_K_per_cm3": 2.6e+20, "distance_to_the_next_valence_band_of_its_spin_eV": 0.15}, "ground_state": {"method": "r²SCAN", "program": "dft", "energy_above_hull_meV_per_atom": 28, "magnetic_order": "antiferromagnetic"}, "notes_on_the_results": {"notes": ["Holes: 1.19 mₑ along b, 5.66 along a and 180 normal to the ab plane, with a harmonic mean of 2.94. Their density-of-states mass, with all bands and valleys, is 4.74 mₑ. At the edge's own wavevector, the next band of its spin lies 0.27 eV lower. Among the states within 0.1 eV of the edge, that vertical distance falls to about 0.15 eV.", "The gap of these bands, 0.32 eV, is well under HSE06's, 1.05, but HSE06 can overstate the gaps of such compounds, so either may be the nearer.", "The real crystal may be a metal, without these band edges.", "The magnetic cell is twice as large as the crystal's primitive cell. That folds the bands, so the next band can be the same one, brought from another wavevector."], "on_the_method": {"known_error": "We have no test on magnets or on bands as narrow as its electrons', whose masses depend strongly on the functional, and whose real carriers often hop as small polarons."}}, "run_times": {"this_property": ["r²SCAN single point with band energies, 6 runs (24 atoms, 216 k-points, spin-polarised): from 55 s (bands at 2 k-points) to 3.7 min (bands at 320 k-points) on 16 vCPUs (Intel Xeon), summing to 12 min.", "BoltzTraP2, band interpolation and Boltzmann transport (24 atoms, 24 bands, 522 irreducible k-points): 7 s on 4 vCPUs (Intel Xeon).", "Together these used 3.3 vCPU-hours."]}}